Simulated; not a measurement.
{"formula": "LiAlSeS", "space_group": "Cc", "property": "Bader charges", "method": {"name": "r²SCAN, with Bader's analysis of the density", "program": "our DFT code", "known_error": "In our tests on over 100 crystals, our DFT code's and VASP's mean charges of an element differed by 0.01 e in the median, and by about 0.3 e at most, in perchlorates, where our DFT code's match a calculation with all the electrons."}, "notes": ["A Bader charge is not an oxidation state: in a salt it's usually smaller, and in an alloy it also counts how the atoms share the space.", "Our own script averages the atoms' charges, and gives any maximum of the density on a bond between two like atoms of a non-metal or metalloid to those atoms.", "The remaining notes are on the crystal's structure and ground state.", "The gap in r²SCAN is typically 20 to 30% too narrow, by our tests."], "values": {"mean_charges_e": {"Li": 0.89, "Al": 2.3, "Se": -1.56, "S": -1.63}, "mean_basin_volumes_Å3": {"Li": 3.8, "Al": 5.7, "Se": 40.1, "S": 36.2}}, "structure": {"cell": {"a": 8.087, "b": 8.093, "c": 6.558, "beta": 126.96}, "sites": [["Li", "4a", 0, 0.1357, 0], ["Al", "4a", 0.0166, 0.3809, 0.4999], ["Se", "4a", 0.1483, 0.1345, 0.7496], ["S", "4a", 0.1234, 0.391, 0.2502]], "relaxed_in": "r²SCAN", "starting_structure": "a calculated one, made by putting other elements into a structure from the Materials Project or the Crystallography Open Database and relaxing it with the learned potential PET-OMat"}, "ground_state": {"method": "r²SCAN", "program": "our DFT code", "energy_above_hull_meV_per_atom": 5, "magnetic_order": "none"}, "run_times": {"this_property": ["Our DFT code, r²SCAN single point with Bader charges (8 atoms, 245 k-points): 21 s on 4 vCPUs (Intel Xeon)."]}}